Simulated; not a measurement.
{"formula": "Y4SnSb2Se", "space_group": "P2/m", "property": "Mössbauer parameters", "of": {"nucleus": "119Sn"}, "method": {"name": "r²SCAN+rVV10", "program": "dft", "known_error": "In our tests its isomer shifts missed 27 measured ones by 0.12 mm/s on average, and its splittings were typically a quarter off, and too large for tin(II)."}, "notes": ["The parameters are for atoms at rest. Velocities are for the γ ray of 23.87 keV. The splitting has the sign of eQVzz, for the excited level's tabulated quadrupole moment Q of −132 mb (Stone, IAEA, INDC(NDS)-0833, 2021).", "The isomer shift is against CaSnO₃ or SnO₂, from the density at the nucleus by a straight line that is fitted to the measured shifts of 27 sites. How well it ranks similar crystals hasn't been tested.", "Spin–orbit coupling is left out, which can move the gradients at and beside Sn and Sb. In our tests it moved some heavy elements' by next to nothing, and Bi's in Bi₂Se₃ by over half.", "Where the asymmetry is near 1, the signs and Vzz's axis say little."], "structure": {"cell": {"a": 7.46, "b": 4.302, "c": 7.473, "beta": 109.31}, "sites": [["Y", "2m", 0.2451, 0, 0.7492], ["Y", "2n", 0.2454, 0.5, 0.2511], ["Sn", "1a", 0, 0, 0], ["Sb", "1e", 0.5, 0.5, 0], ["Sb", "1g", 0.5, 0, 0.5], ["Se", "1f", 0, 0.5, 0.5]], "relaxed_in": "r²SCAN+rVV10", "starting_structure": "a calculated one from the Alexandria database"}, "values": {"sites": {"Sn": {"isomer_shift_mm_per_s": 1.92, "quadrupole_splitting_mm_per_s": 0.2, "Vzz_1e21_V_per_m2": -2.22, "asymmetry": 0.83, "Vzz_axis": "towards a neighbouring Y"}}}, "ground_state": {"method": "r²SCAN+rVV10", "program": "dft", "energy_above_hull_meV_per_atom": 21, "magnetic_order": "none"}, "notes_on_the_results": {"notes": ["At Sn, a coarser mesh of k-points changes the quadrupole splitting by 0.01 mm/s.", "By Löwdin's projections, Sn's valence shell holds 1.38 s and 3.35 p electrons, of which the p orbital along the axis of Vzz holds 1.15 electrons, and the two across it 1.10 each on average. These counts move charge from anions to cations, so they compare only between sites with like neighbours, and to about 0.03 electron. In our tests an imbalance of under 0.2 electron followed the gradient poorly. In a few test crystals an s electron was worth about +3.6 mm/s of shift, and a p electron −0.4."]}, "run_times": {"this_property": ["r²SCAN+rVV10 single point with electric field gradients, 2 runs (8 atoms): 20 s (864 k-points) and 37 s (1,760 k-points) on 16 vCPUs (AMD EPYC).", "r²SCAN+rVV10 single point (8 atoms, 384 k-points): 12 s on 16 vCPUs (AMD EPYC).", "Together these used 18 vCPU-minutes."]}}